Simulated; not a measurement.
{"material": "amorphous Ge₄₄Ag₂₁Te₃₅", "family": "infrared chalcogenide glasses", "design": {"base": "Ge", "second": "Te", "second_percent": 35, "third": "Ag", "third_percent": 21, "fourth": null, "fourth_percent": 0}, "nominal_atomic_percent": {"Ag": 21.0, "Ge": 44.0, "Te": 35.0}, "method": "The learned potential PET-MAD-S 1.6 cooled 6 melts of about 100 atoms (starting temperature 1000 to 1100 K) at 7.5 to 8.5 K/ps, under 1 GPa and with its pressure corrected to DFT's, to 45% of their starting temperature, and then to 300 K in a few ps. r²SCAN+rVV10 then relaxed each glass's atoms and volume at 0 K. The melts were cooled under a load, which was chosen to bring six trial glasses near their measured densities. So fast a quench leaves more disorder than a real glass has, and the composition may really crystallise or unmix. VASP then calculated the cells in r²SCAN+rVV10 at one k-point, without spin. A cell counts as relaxed if no force is over 0.15 eV/Å. A learned potential proposes how the ions follow a strain or a field, and directions in which it slides are pinned. That can leave one cell's modulus a fifth too high. The moduli are Voigt's averages, an upper bound. Neighbours are counted within 0.4 Å of the sum of their covalent radii but not across four-membered rings, and their means are over the atoms. The mean bond length averages each kind of bond's median. The formation energy is from the elements' crystals and molecules, whose runs had their own cutoff and k-meshes, with no correction. The electrons' responses are plain r²SCAN's. The spectrum is of independent electrons on a finer mesh, with the empty bands raised by HSE06's shift. Tauc's line is fitted where α is 100,000 to 400,000 per cm. The index is at 1550 nm, from that spectrum alone. The index leaves out the defects' absorption, below the Tauc gap or under 0.25 eV in r²SCAN. A nearly gapless cell's index can be a fifth from the others'.", "check_against_measurements": {"summary": "Against measurements on chalcogenide films and glasses, this method's mean error, and its root-mean-square error in a change, were: density 3% low and 4% (32 cases, and 1 with no value); Young's modulus 14% low and 20% (32 cases); index 7% high and 11% (18 cases); dielectric constant κ 4% high and 24% (8 cases, and 2 with no value); Tauc gap 22% low and 29% (27 cases). Over amorphous materials of all sorts, they were 1% high and 2% for 50 bond lengths, and 1% high and 13% for 53 coordination numbers. Between like materials the Tauc gap did no better than predicting no change. There were too few cases to judge dielectric constant κ. No formation energy or thermal conductivity was compared.", "properties": {"density": {"bar": "met", "least_change_taken_as_resolved": "10%"}, "Young's modulus": {"bar": "missed, with an error in a change of 20%, against a bar of 13% and 44% for predicting no change", "least_change_taken_as_resolved": "22%"}, "refractive index": {"bar": "missed, with an error in a change of 11%, against a bar of 3.5% and 22% for predicting no change", "least_change_taken_as_resolved": "13%"}, "mean bond length": {"bar": "missed, with an error in a change of 2.7% among films, against a bar of 2% and 22% for predicting no change", "least_change_taken_as_resolved": "4%"}, "mean coordination number": {"bar": "missed, with an error in a change of 13% (15% among films), against a bar of 10% and 69% for predicting no change", "least_change_taken_as_resolved": "17%"}}, "failed": {"Tauc gap, between like materials": "an error in a change of 29%, against a bar of 9% and 24% for predicting no change"}}, "density_g_per_cm3": {"mean": 6.25, "standard_error": 0.023, "cells": 6}, "youngs_modulus_gpa": {"mean": 41.251, "standard_error": 1.245, "cells": 6}, "refractive_index": {"mean": 5.129, "standard_error": 0.128, "cells": 4}, "mean_coordination": {"mean": 4.287, "standard_error": 0.034, "cells": 6}, "mean_bond_length_angstrom": {"mean": 2.722, "standard_error": 0.005, "cells": 6}, "formation_energy_ev_per_atom": {"mean": 0.088, "standard_error": 0.004, "cells": 6}, "reuss_lower_bound_on_youngs_modulus_gpa": 38.277, "neighbours": {"Ag": {"Ag": {"number": 1.587, "median_distance_angstrom": 2.932}, "Ge": {"number": 1.611, "median_distance_angstrom": 2.678}, "Te": {"number": 2.619, "median_distance_angstrom": 2.861}}, "Ge": {"Ag": {"number": 0.769, "median_distance_angstrom": 2.678}, "Ge": {"number": 1.871, "median_distance_angstrom": 2.525}, "Te": {"number": 1.53, "median_distance_angstrom": 2.698}}, "Te": {"Ag": {"number": 1.571, "median_distance_angstrom": 2.861}, "Ge": {"number": 1.924, "median_distance_angstrom": 2.698}}}, "notes_on_the_results": {"remarks": ["Cell 1 gave no response to a field. Its gap in r²SCAN is under 0.25 eV, which is too narrow for a finite field.", "Cell 2 gave no response to a field. Its gap in r²SCAN is under 0.25 eV, which is too narrow for a finite field.", "Cell 3 gave no response to a field. Its gap in r²SCAN is under 0.25 eV, which is too narrow for a finite field.", "Cell 4 gave no response to a field. Its gap in r²SCAN is under 0.25 eV, which is too narrow for a finite field.", "HSE06's highest filled and lowest empty levels at Γ, which may be a defect's, lie 0.52, 0.30, 0.40, 0.42 eV apart in the cells. It puts the six levels on each side of the gap 0.22 eV further apart, on average, than r²SCAN does.", "No Tauc gap is given, since the fitted line ends below the cells' lowest transitions.", "The cells' own indices are 5.504, 5.011, 4.983, 5.011, and those cells' mean density is 6.262 g/cm³.", "These cells' mean spectrum absorbs at the index's wavelength (α is about 200,000 cm⁻¹), so that figure is the real part."]}, "run_times": ["melt and quench on the learned potential PET-MAD-S 1.6 (with VASP's single points, to correct its pressure), 6 runs (97 to 103 atoms): 5,592 to 7,290 s each on 4 vCPUs (AMD EPYC).", "r²SCAN+rVV10 relaxation in VASP, 6 runs (97 to 103 atoms): 644 to 1,365 s each on 16 vCPUs (AMD EPYC, Intel Xeon).", "a step, with no result, 4 runs: 88 to 173 s each on 16 vCPUs (AMD EPYC).", "r²SCAN+rVV10 elastic constants in VASP, 6 runs (97 to 103 atoms): 708 to 1,649 s each on 16 vCPUs (AMD EPYC, Intel Xeon).", "HSE06 levels in VASP, 4 runs (97 to 103 atoms): 208 to 447 s each on 16 vCPUs (AMD EPYC).", "r²SCAN optical spectrum in VASP, 4 runs (97 to 103 atoms): 455 to 873 s each on 16 vCPUs (AMD EPYC, Intel Xeon)."]}